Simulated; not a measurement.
{"formula": "TiVGe", "space_group": "I4/mmm", "property": "Bader charges", "method": {"name": "r²SCAN, with Bader's analysis of the density", "program": "our DFT code", "known_error": "In our tests on over 100 crystals, our DFT code's and VASP's mean charges of an element differed by 0.01 e in the median, and by about 0.3 e at most, in perchlorates, where our DFT code's match a calculation with all the electrons."}, "notes": ["A Bader charge is not an oxidation state: in a salt it's usually smaller, and in an alloy it also counts how the atoms share the space.", "Our own script averages the atoms' charges, and gives any maximum of the density on a bond between two like atoms of a non-metal or metalloid to those atoms.", "Electrons between the atoms, as in an electride, count as an atom's unless the density has a maximum there."], "caution": "The crystal's structure or ground state is in some doubt; see the notes after the results.", "values": {"mean_charges_e": {"Ti": 1.27, "V": 0.45, "Ge": -1.72}, "mean_basin_volumes_Å3": {"Ti": 11.2, "V": 12.3, "Ge": 21.7}}, "structure": {"cell": {"a": 3.597, "c": 13.961}, "sites": [["Ti", "4e", 0, 0, 0.1762], ["V", "4c", 0, 0.5, 0], ["Ge", "4e", 0, 0, 0.3644]], "relaxed_in": "r²SCAN", "starting_structure": "a calculated one from the Open Quantum Materials Database"}, "ground_state": {"method": "r²SCAN", "program": "our DFT code", "energy_above_hull_meV_per_atom": 0, "magnetic_order": "antiferromagnetic"}, "notes_on_the_results": {"notes": ["The remaining notes are on the crystal's structure and ground state.", "Only some starts reach its moments, and DFT often gives such a metal moments that the real one lacks, so this one's may not be real."]}, "run_times": {"this_property": ["Our DFT code, r²SCAN single point with Bader charges (12 atoms, 512 k-points, spin-polarised): 41 s on 16 vCPUs (AMD EPYC)."]}}